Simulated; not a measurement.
{"formula": "LuCo3B2", "space_group": "P6/mmm", "property": "relaxed structure and ground state", "method": {"name": "revPBE", "program": "dft", "in_general": "The crystal is relaxed with density functional theory in a plane-wave PAW code, using revPBE, a GGA functional, with spin. DFT starts from a learned potential's guess (PET-MAD or PET-OMat) where that lies near the starting structure, and from the starting structure too where the guess goes far. A few collinear magnetic orders are tried wherever a moment survives, and the relaxation keeps the starting symmetry unless such an order lowers it. All this is at 0 K, for perfectly ordered crystals, without zero-point energy, spin–orbit coupling, a Hubbard U or long-range dispersion forces."}, "values": {"volume_Å3_per_atom": 10.82, "density_g_per_cm3": 9.55, "formation_energy_eV_per_atom": -0.494, "band_gap_eV": 0.0, "magnetic_order": "none"}, "structure": {"cell": {"a": 4.975, "c": 3.028}, "sites": [["Lu", "1a", 0, 0, 0], ["Co", "3g", 0.5, 0, 0.5], ["B", "2c", "1/3", "2/3", 0]], "relaxed_in": "revPBE", "starting_structure": "a measured one from the Crystallography Open Database", "before_relaxation": {"space_group": "P6/mmm", "cell": {"a": 4.959, "c": 3.035}, "sites": [["Lu", "1a", 0, 0, 0], ["Co", "3g", 0.5, 0, 0.5], ["B", "2c", "1/3", "2/3", 0]]}}, "measured": ["Measured at an unlisted temperature: a = 4.959 Å and c = 3.035 Å (Dopovidi Akademii Nauk Ukrains'koi RSR, Seriya A: Fiziko-Tekhnichni ta Matematichni Nauki, page 939, 1969; COD 1510620). The relaxed volume is 0.4% larger."], "notes_on_the_results": {"notes": ["Relaxed LuCo₃B₂: space group P6/mmm, 6 atoms in the primitive cell, 10.82 Å³ per atom, 9.55 g/cm³", "Neighbours: Lu has 6 B at 2.87 Å, 12 Co at 2.91 Å and 2 Lu at 3.03 Å. Co has 4 B at 2.09 Å, 4 Co at 2.49 Å and 4 Lu at 2.91 Å. B has 6 Co at 2.09 Å and 3 Lu at 2.87 Å [BCo₆Lu₃ tricapped trigonal prism].", "Formation energy: −0.494 eV per atom, from hcp Lu (space group P6_3/mmc), ferromagnetic hcp Co (space group P6_3/mmc) and α-rhombohedral B (space group R-3m).", "Magnetism: no moments. No lower state came from starting with parallel or opposed spins.", "Band gap (revPBE): none, so it is a metal. The density of states at the Fermi level, averaged over about 0.1 eV, is 0.52 per eV per atom."]}, "run_times": {"this_calculation": ["revPBE single point, 12 runs: from 3 s (6 atoms, 588 k-points, light settings) to 19 s (12 atoms, 288 k-points, spin-polarised, light settings) on 4 vCPUs, summing to 94 s.", "revPBE relaxation, 2 runs (6 atoms): 6 s (768 k-points, 6 steps) and 9 s (1,600 k-points, 5 steps) on 4 vCPUs (AMD EPYC).", "revPBE single point with band energies (6 atoms, 832 k-points, bands at 272 k-points): 7 s on 4 vCPUs (AMD EPYC).", "Together these used 7.7 vCPU-minutes."]}}